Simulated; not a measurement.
{"formula": "Fr3Lu(PO4)2", "space_group": "P-3m1", "property": "point defect", "of": {"defect": "O vacancy", "site": ["O", "2d", "1/3", "2/3", 0.8714]}, "method": {"name": "DD-RSH-CAM supercell at one k-point, with the atoms held where r²SCAN left them after a search in PBEsol, and corrected for its size", "program": "VASP 6.6.1, with our DFT code for the band gap and the permittivities, and pydefect 0.10.1 for the correction", "known_error": "Seven anion vacancies' levels were 0.2 eV from measured ones on average."}, "notes": ["VASP then ran DD-RSH-CAM on three of the defect's structures and on the perfect cell, with the atoms held. Those are the states that were stable in r²SCAN or might become so, and the hybrid hasn't tested any other charge. The valence-band top is the perfect cell's highest level, moved by r²SCAN's step from its k-point to the true top, and the gap of 8.2 eV is DD-RSH-CAM's by our DFT code. These values leave out spin–orbit coupling, which hardly changes the ground state's gap. DD-RSH-CAM's share of exact exchange falls from 100% at short range to 33% at long range, which is the inverse of the crystal's electronic permittivity, and is half way between at 0.3 Å.", "In our tests on nine oxides of Zn, Cd or main-group metals, DD-RSH-CAM's gap was always wider than the measured one, by 0.7 eV on average. So this gap may be too wide, and levels may lie nearer one edge or both than is given.", "The remaining notes are on the crystal's structure and ground state.", "Nearly all the compounds of Fr from which the hull is built are copies of like elements' compounds, so a missing competing phase is likelier than usual.", "The gap in r²SCAN is typically 20 to 30% too narrow, by our tests."], "caution": "Some of these results are doubtful; see the notes after them.", "structure": {"cell": {"a": 5.768, "c": 8.76}, "sites": [["Fr", "1a", 0, 0, 0], ["Fr", "2d", "1/3", "2/3", 0.2264], ["Lu", "1b", 0, 0, 0.5], ["P", "2d", "1/3", "2/3", 0.6967], ["O", "2d", "1/3", "2/3", 0.8714], ["O", "6i", 0.1865, 0.8135, 0.6382]], "relaxed_in": "r²SCAN", "starting_structure": "a guess, made by putting other elements into a known structure and scaling its cell"}, "values": {"host_band_gap_eV": 8.22, "stable_charges": [2, 1, 0], "further_charges_may_be_stable": true, "transition_levels": [{"charges": "+2/+1", "above_valence_band_eV": 3.18, "below_conduction_band_eV": 5.04}, {"charges": "+1/0", "above_valence_band_eV": 4.5, "below_conduction_band_eV": 3.72}]}, "ground_state": {"method": "r²SCAN", "program": "our DFT code", "energy_above_hull_meV_per_atom": 0, "magnetic_order": "none"}, "notes_on_the_results": {"notes": ["Charges from +2 to 0 were calculated, in a supercell of 56 atoms whose images lie 10.5 Å apart. There, at one mean-value k-point, away from Γ, VASP relaxed six defect structures with PBEsol, and then, with r²SCAN, the best at each charge that the defect held. A relaxation stops, often at its first step in the second functional, once it is predicted to gain under 4 meV more in the first or 8 meV in the second, and that gain is counted. One that runs out of steps may have up to 50 meV left. The size correction (after Kumagai and Oba) uses a static permittivity of 9.5 to 11.4 by axis. Of two sites it is on the one that is lowest at a charge of +2, by 0.20 eV in PBEsol. Its other charges were started only there, and on another site its levels may differ.", "As the Fermi level rises through the gap, the defect's charge goes from +2 to +1, then 0. (+2/+1) lies 3.18 eV above the valence-band top and 5.04 eV below the conduction-band bottom. (+1/0) lies 4.50 eV above the valence-band top and 3.72 eV below the conduction-band bottom. No negative state was found to be stable in the gap.", "Counting from the valence-band top, the study from r²SCAN's energies, in HSE06's gap of 6.1 eV, has (+2/+1) at 1.64 eV; (+1/0) at 2.86 eV. That puts (+2/+1) 4.45 eV and (+1/0) 3.22 eV below HSE06's conduction-band bottom.", "At a charge of +2, its nearest P (at first 1.53 Å away) moves about 0.55 Å outwards. At a charge of +1, with one unpaired electron and 93% of the atoms' spin on one P and three O, its nearest P (at first 1.53 Å away) moves about 0.85 Å outwards. At a charge of 0, its nearest P (at first 1.53 Å away) moves about 0.1 Å inwards.", "At a charge of 0, DD-RSH-CAM leaves a force of 1.4 eV/Å, net of any in the perfect cell, on an atom, so that state might gain up to some tenths of an eV by relaxing.", "No run was made at a negative charge, since the search stops where PBEsol shows no level of the defect's own for more electrons, so such a state isn't ruled out.", "The study in r²SCAN has these doubts, which the hybrid hasn't tested. At a charge of +2, the P that has lost its O may regain a fourth bond by sharing an anion from nearby. Two thirds of such vacancies relaxed to that form in our runs, but no starting structure had it, and this one may have missed it. Of eight that missed it and were repeated in a larger supercell, two reached it there, in zircon-type YVO₄ and ScVO₄, and their energies fell by 1.7 and 1.0 eV. So here the energy at +2 may be too high, and a level too low or missing."]}, "run_times": {"this_property": ["Our DFT code, r²SCAN DFPT permittivity and Born charges with their ground state (14 atoms, 48 k-points, 4×4×4 k-mesh for the field's response in a reduced basis): 2.5 min on 16 vCPUs (Intel Xeon).", "Our DFT code, RPA@r²SCAN dielectric matrix at one q-point with its ground state (14 atoms, 4 k-points, 1,053 empty bands, 150 eV screening cutoff): 27 s on 16 vCPUs (Intel Xeon).", "Our DFT code, DD-RSH-CAM single point (14 atoms, 36 k-points): 1.9 min on 16 vCPUs (Intel Xeon).", "Our DFT code, DD-RSH-CAM's screened stand-in single point with band energies (14 atoms, 36 k-points, bands at 2 k-points): 3.7 min on 16 vCPUs (Intel Xeon).", "Our DFT code, r²SCAN single point (14 atoms, 48 k-points): 12 s on 4 vCPUs (Intel Xeon).", "Our DFT code, HSE06 single point with band energies (14 atoms, 36 k-points, bands at 2 k-points): 2.6 min on 16 vCPUs (Intel Xeon).", "Our DFT code, r²SCAN single point with band energies (14 atoms, 100 k-points, bands at 4 k-points): 16 s on 4 vCPUs (Intel Xeon).", "Our DFT code, r²SCAN DFPT Γ-point phonons, permittivity and Born charges with their ground state (14 atoms, 48 k-points, 4×4×4 k-mesh for the field's response in a reduced basis): 3.2 min on 16 vCPUs (AMD EPYC).", "pydefect, finite-size charge corrections, 9 runs: 2 to 3 s each on 4 vCPUs, summing to 21 s.", "Its runs, timed or not, include those on the perfect crystal, and the semilocal search for the defect's structures."]}}